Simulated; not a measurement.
{"series": "Al adatoms on metals' bcc (110) faces", "what_changes": "the substrate's metal", "about": "These values are gathered from the members' own records, and the series may have further members that aren't given here. A pair of members is compared in the methods that have both. The methods disagree on it if two put it in opposite orders, each by more than any stated margin, and it's otherwise too close to tell if one is within that margin. Signs are counted likewise. A percentage is null where the mean size is within the margin. Agreement between methods doesn't show that they're right.", "quantities": [{"quantity": "barrier for hopping, in the easiest direction, in eV", "methods_and_checks": ["Plane-wave PAW in the DFT code. Sites and paths were searched on a learned potential that was corrected to each member's first method, and were converged in every semilocal one, while any hybrid's values are single points. A barrier for hopping is the highest saddle on the lowest route that was found from the adatom's lowest site to a copy of it, less that site's energy. On flat faces, mostly of metals, r²SCAN+rVV10's barriers have a median error of 26% against 87 measurements, which misses our mark of 20%."], "members": [{"member": "V(110)", "note": "Its own record lists a doubt.", "PBEsol": 0.066, "r²SCAN+rVV10": 0.109, "RPBE": 0.088}, {"member": "Fe(110)", "note": "Its own record lists a doubt.", "RPBE": 0.22, "r²SCAN+rVV10": 0.196}, {"member": "Nb(110)", "r²SCAN+rVV10": 0.288, "PBEsol": 0.3, "RPBE": 0.274}, {"member": "Mo(110)", "r²SCAN+rVV10": 0.5, "PBEsol": 0.465, "RPBE": 0.444}, {"member": "Ta(110)", "r²SCAN+rVV10": 0.39, "PBEsol": 0.394, "RPBE": 0.375}, {"member": "W(110)", "r²SCAN+rVV10": 0.598, "PBEsol": 0.555, "RPBE": 0.525}], "agreement": {"margin": 0.02, "RPBE against r²SCAN+rVV10": {"on_each_member's_sign": {"agree": 6, "disagree": 0}, "on_each_pair's_order": {"agree": 15, "disagree": 0}, "mean_difference": -0.0258, "mean_absolute_difference_as_percent_of_the_mean_size": 9.8, "mean_absolute_difference_in_changes_between_members_as_percent_of_their_mean_size": 17.8}, "PBEsol against r²SCAN+rVV10": {"on_each_member's_sign": {"agree": 5, "disagree": 0}, "on_each_pair's_order": {"agree": 10, "disagree": 0}, "mean_difference": -0.021, "mean_absolute_difference_as_percent_of_the_mean_size": 7.3, "mean_absolute_difference_in_changes_between_members_as_percent_of_their_mean_size": 13.2}}}, {"quantity": "adsorption energy, in eV", "methods_and_checks": ["Plane-wave PAW in the DFT code. Sites and paths were searched on a learned potential that was corrected to each member's first method, and were converged in every semilocal one, while any hybrid's values are single points. An adsorption energy is from the clean slab and the free atom, and is negative where the atom binds. Against 26 measured adsorption energies of metal atoms, nearly all on metals, r²SCAN+rVV10's median error is 26% (0.53 eV; always guessing the measured median gives 15%), and it binds too strongly in 21. That misses our mark of 10%."], "members": [{"member": "V(110)", "note": "Its own record lists a doubt.", "PBEsol": -3.801, "r²SCAN+rVV10": -3.704, "RPBE": -3.202}, {"member": "Fe(110)", "note": "Its own record lists a doubt.", "RPBE": -3.554, "r²SCAN+rVV10": -4.166}, {"member": "Nb(110)", "r²SCAN+rVV10": -3.697, "PBEsol": -3.69, "RPBE": -3.073}, {"member": "Mo(110)", "r²SCAN+rVV10": -4.215, "PBEsol": -4.207, "RPBE": -3.533}, {"member": "Ta(110)", "r²SCAN+rVV10": -4.035, "PBEsol": -3.963, "RPBE": -3.356}, {"member": "W(110)", "r²SCAN+rVV10": -4.367, "PBEsol": -4.317, "RPBE": -3.656}], "agreement": {"margin": 0.02, "all methods": {"on_each_member's_sign": {"agree": 6, "disagree": 0}, "on_each_pair's_order": {"agree": 13, "disagree": 1, "too_close_to_tell": 1}}, "RPBE against r²SCAN+rVV10": {"on_each_member's_sign": {"agree": 6, "disagree": 0}, "on_each_pair's_order": {"agree": 13, "disagree": 1, "too_close_to_tell": 1}, "mean_difference": 0.635, "mean_absolute_difference_as_percent_of_the_mean_size": 15.8, "mean_absolute_difference_in_changes_between_members_as_percent_of_their_mean_size": 26.1}, "PBEsol against r²SCAN+rVV10": {"on_each_member's_sign": {"agree": 5, "disagree": 0}, "on_each_pair's_order": {"agree": 9, "disagree": 0, "too_close_to_tell": 1}, "mean_difference": 0.008, "mean_absolute_difference_as_percent_of_the_mean_size": 1.2, "mean_absolute_difference_in_changes_between_members_as_percent_of_their_mean_size": 20.6}}}]}